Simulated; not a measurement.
{"formula": "PaICl", "space_group": "C2/m", "property": "effective masses", "method": {"name": "r²SCAN+rVV10 without spin–orbit coupling or phonons, as the bare bands' conductivity masses, averaged over each edge's carriers at 300 K", "program": "The DFT code and BoltzTraP2 26.3.1"}, "notes": ["The layers lie in the bc plane.", "A carrier's mass is the harmonic mean over directions.", "The distance to the next band is the least at one k-point, among the states within 0.1 eV of the edge.", "The moments are held in their order, which a real crystal may have lost at 300 K. Another order, even of nearly the same energy, can halve or double a heavy mass.", "In reality an actinide's 5f bands are much changed by spin–orbit coupling and by correlation, which are left out, so the figures for any edge that is made of them are only a rough guide.", "The remaining notes are on the crystal's structure and ground state.", "Few compounds of Pa have been made, so a missing competing phase is likelier than usual.", "A partly filled 5f shell has several states in r²SCAN, and a calculation can end in one that is up to 0.1 eV per atom above the lowest, with another gap and another ranking of the magnetic orders.", "r²SCAN puts the filled 5f levels of protactinium too high and the empty ones too low, so the real gap may be much wider than r²SCAN's, as it was by 1.5 to 2 eV in our tests of three dioxides.", "r²SCAN+rVV10 can choose the wrong magnetic order, or give one to a crystal that really has none."], "caution": "Some of these results are doubtful; see the notes after them.", "structure": {"cell": {"a": 15.776, "b": 3.679, "c": 6.276, "beta": 105.71}, "sites": [["Pa", "4i", 0.2498, 0, 0.2388], ["I", "4i", 0.4016, 0, 0.689], ["Cl", "4i", 0.1235, 0, 0.8279]], "relaxed_in": "r²SCAN+rVV10", "starting_structure": "a calculated one from the Alexandria database"}, "values": {"electron_mass_mₑ": 4.3, "electron_masses_by_direction_mₑ": {"along b": 2.0, "at 3° from the normal to the ab plane": 6.4, "at 3° from a": 19}, "electron_mass_within_layers_mₑ": 3.1, "electron_density_of_states_mass_mₑ": 9.4, "effective_density_of_conduction_states_at_300_K_per_cm3": 7.2e+20, "distance_to_the_next_conduction_band_of_its_spin_eV": 0.01, "hole_mass_mₑ": 2.0, "hole_masses_by_direction_mₑ": {"along c": 1.3, "along b": 1.6, "normal to the bc plane": 15}, "hole_mass_within_layers_mₑ": 1.4, "hole_density_of_states_mass_mₑ": 5.9, "effective_density_of_valence_states_at_300_K_per_cm3": 3.6e+20, "distance_to_the_next_valence_band_of_its_spin_eV": 0.0}, "ground_state": {"method": "r²SCAN+rVV10", "program": "dft", "energy_above_hull_meV_per_atom": 72, "magnetic_order": "antiferromagnetic"}, "notes_on_the_results": {"notes": ["The gap of these bands, 0.20 eV, is well under HSE06's, 0.35, so their edges may be other states than the real ones, or have other shapes.", "The magnetic cell is twice as large as the crystal's primitive cell. That folds the bands, so the next band can be the same one, brought from another wavevector.", "The remaining notes are on the crystal's structure and ground state.", "The ground state's moments on protactinium are the spins alone, without the orbital moments that spin–orbit coupling brings. The real moments on protactinium, and their order, may be quite different, or they may vanish.", "Against the structure on which the magnetic orders were first compared, the lowest one's relaxation strains the crystal by up to 1.2%."], "on_the_method": {"known_error": "We have no test on magnets or on bands as narrow as its electrons', whose masses depend strongly on the functional, and whose real carriers often hop as small polarons."}}, "run_times": {"this_property": ["r²SCAN+rVV10 single point with band energies, 7 runs (12 atoms, 320 k-points, spin-polarised): from 26 s (bands at 159 k-points) to 1.7 min (bands at 274 k-points) on 16 vCPUs, summing to 7.8 min.", "BoltzTraP2, band interpolation and Boltzmann transport (12 atoms, 18 bands, 741 irreducible k-points): 53 s on 4 vCPUs (AMD EPYC).", "Together these used 2.1 vCPU-hours."]}}